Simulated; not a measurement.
{"formula": "CdBeTe2", "space_group": "I-42d", "property": "spin–orbit splittings at the band edges", "method": {"name": "r²SCAN with spin–orbit coupling", "program": "dft", "known_error": "In our tests on 11 semiconductors with no atom heavier than tellurium, r²SCAN's split-off energies were typically 5% under the measured ones (in Carrier and Wei, arXiv:cond-mat/0403409), while its gaps are usually too narrow, and its spin splittings have had only one test against measurement (Sakano et al., arXiv:1205.3005)."}, "notes": ["The bands, and so the gap, were made self-consistent with spin–orbit coupling, with no atom moved.", "Coordinates of k are in the reciprocal axes of the conventional cell.", "The remaining notes are on the crystal's structure and ground state.", "The gap in r²SCAN+rVV10 is typically 20 to 30% too narrow, by our tests.", "With spin–orbit coupling a gap in r²SCAN+rVV10 is usually too narrow, so it needn't be nearer the real one than the gap without."], "values": {"r²SCAN_gap_without_the_coupling_eV": 2.35, "r²SCAN_gap_with_the_coupling_eV": 2.08, "valence_top_at": "near k = (0.01, 0.01, 0)", "conduction_bottom_at": "near k = (0.01, 0, 0.24)", "valence_split_off_energy_eV": 0.88, "valence_spin_splitting_meV": 2, "valence_spin_splitting_coefficient_α_eV_Å": 0.16, "conduction_spin_splitting_meV": 1}, "structure": {"cell": {"a": 6.14, "c": 11.779}, "sites": [["Cd", "4a", 0, 0, 0], ["Be", "4b", 0, 0, 0.5], ["Te", "8d", 0.3003, 0.25, 0.125]], "relaxed_in": "r²SCAN+rVV10", "starting_structure": "a calculated one from the Alexandria database"}, "ground_state": {"method": "r²SCAN+rVV10", "program": "dft", "energy_above_hull_meV_per_atom": 18, "magnetic_order": "none"}, "notes_on_the_results": {"notes": ["Without the coupling, the valence edge at Γ has three levels within 53 meV. With it, the second pair of levels there lies 34 meV lower than the first, and the third 893 meV lower. That fits one threefold level which the crystal field has split, with a split-off energy of 875 meV, though the levels' orbitals weren't examined.", "Without the coupling, the conduction edge isn't a threefold level that lies clear of the other bands, so it gets no split-off energy.", "Spins at the valence edge: the band's two branches lie 2.4 meV apart. The edge lies 0.008 Å⁻¹ from Γ, where time reversal makes them meet, and under 1 meV higher than the band there. Near Γ they part by 2αk, with a linear coefficient α of 0.16 eV Å across [0 0 1] and next to nothing along it. The spins turn the opposite way to k as k goes round the point, in Dresselhaus's pattern. Their component along any one axis makes up at most 50% of their squared length, with each direction of k weighted by its splitting squared.", "Spins at the conduction edge: the band's two branches lie 1.4 meV apart. The edge lies 0.131 Å⁻¹ from Γ, where time reversal makes them meet, and 18 meV lower than the band there. That is more than the splitting, so the edge has been moved by something else, and no Rashba coefficient describes it."]}, "run_times": {"this_property": ["r²SCAN single point, 2 runs (8 atoms): 9 s (75 k-points) and 15 s (200 k-points) on 4 vCPUs.", "r²SCAN single point with band energies, 3 runs (8 atoms, 75 k-points): from 12 s (bands at 9 k-points) to 25 s (bands at 49 k-points) on 4 vCPUs, summing to 49 s.", "r²SCAN+SOC single point with band energies (8 atoms, 75 k-points, with a search for the band edges): 97 s on 16 vCPUs (AMD EPYC).", "Together these used 31 vCPU-minutes."]}}